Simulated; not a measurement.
{"formula": "Mg3Rh3CuGa2", "space_group": "P-62m", "property": "electric field gradients and quadrupole couplings", "method": {"name": "r²SCAN", "program": "dft", "known_error": "In our tests on 74 crystals, 83 quadrupole couplings of various elements lay typically 10% from the measured ones, and within 25% four times in five, though small ones can be far off."}, "notes": ["The gradients are for atoms at rest. Vzz is the tensor's principal value of largest size. A coupling is the size of eQVzz/h, for the isotope's tabulated quadrupole moment Q (Stone, IAEA, INDC(NDS)-0833, 2021)."], "caution": "Some of these results are doubtful; see the notes after them.", "structure": {"cell": {"a": 7.202, "c": 2.909}, "sites": [["Mg", "3f", 0.28, 0, 0], ["Rh", "3g", 0.617, 0, 0.5], ["Cu", "1b", 0, 0, 0.5], ["Ga", "2c", "1/3", "2/3", 0]], "relaxed_in": "r²SCAN", "starting_structure": "a calculated one from the Alexandria database"}, "values": {"sites": {"Mg": {"Vzz_1e21_V_per_m2": 0.6, "asymmetry": 0.03, "isotope": "25Mg", "quadrupole_coupling_size_MHz": 2.89, "highest_NQR_line_MHz": 0.866}, "Rh": {"Vzz_1e21_V_per_m2": -6.47, "asymmetry": 0.68}, "Cu": {"Vzz_1e21_V_per_m2": 4.9, "asymmetry": 0.0, "Vzz_axis": "along c", "isotope": "63Cu", "quadrupole_coupling_size_MHz": 26.0, "highest_NQR_line_MHz": 13.0}, "Ga": {"Vzz_1e21_V_per_m2": 4.94, "asymmetry": 0.0, "isotope": "69Ga", "quadrupole_coupling_size_MHz": 20.4, "highest_NQR_line_MHz": 10.2}}}, "ground_state": {"method": "r²SCAN", "program": "dft", "energy_above_hull_meV_per_atom": 109, "magnetic_order": "none"}, "notes_on_the_results": {"notes": ["By Löwdin's projections, Cu's d orbitals hold 9.87 electrons, and dxy + dx²−y² − (dxz + dyz)/2 − dz² is −0.01, with z along the axis of Vzz. These counts move charge from anions to cations, so they compare only between sites with like neighbours, and to about 0.03 electron. A positive imbalance makes Vzz more positive, but uneven p orbitals, which aren't counted, often outweigh it.", "At Mg, Rh and Ga, a coarser mesh of k-points may change the gradient by up to a quarter, or by 0.04 × 10²¹ V/m² where it is small."]}, "run_times": {"this_property": ["r²SCAN single point with electric field gradients (9 atoms, 4,032 k-points): 67 s on 16 vCPUs (Intel Xeon).", "r²SCAN single point with electric field gradients (9 atoms, 1,782 k-points): 71 s on 4 vCPUs (Intel Xeon).", "r²SCAN single point (9 atoms, 833 k-points): 76 s on 4 vCPUs (Intel Xeon).", "Together these used 28 vCPU-minutes."]}}